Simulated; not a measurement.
{"formula": "YHfSbO6", "space_group": "P-31c", "property": "Mössbauer parameters", "of": {"nucleus": "121Sb"}, "method": {"name": "r²SCAN", "program": "dft", "known_error": "In our tests its isomer shifts missed 16 measured ones by 0.5 mm/s on average, and its quadrupole couplings missed 83 measured ones of various elements, three of them Sb's, by 10% in the median."}, "notes": ["The parameters are for atoms at rest. Velocities are for the γ ray of 37.13 keV. The coupling is eQVzz, for the ground level's tabulated quadrupole moment Q of −543 mb (Stone, IAEA, INDC(NDS)-0833, 2021).", "The isomer shift is against InSb, from the density at the nucleus by a straight line that is fitted to the measured shifts of 16 sites. In our tests that line put InSb itself at +0.47 mm/s, and not at zero. How well it ranks similar crystals hasn't been tested.", "Spin–orbit coupling is left out, which can move the gradients at and beside Hf and Sb. In our tests it moved some heavy elements' by next to nothing, and Bi's in Bi₂Se₃ by over half.", "The remaining notes are on the crystal's structure and ground state.", "The gap in r²SCAN is typically 20 to 30% too narrow, by our tests."], "values": {"sites": {"Sb": {"isomer_shift_mm_per_s": 8.34, "quadrupole_coupling_mm_per_s": -1.19, "Vzz_1e21_V_per_m2": 2.71, "asymmetry": 0, "Vzz_axis": "along c"}}}, "structure": {"cell": {"a": 5.339, "c": 9.635}, "sites": [["Y", "2b", 0, 0, 0], ["Hf", "2c", "1/3", "2/3", 0.25], ["Sb", "2d", "2/3", "1/3", 0.25], ["O", "12i", 0.0139, 0.3627, 0.6369]], "relaxed_in": "r²SCAN", "starting_structure": "a calculated one from the Alexandria database"}, "ground_state": {"method": "r²SCAN", "program": "dft", "energy_above_hull_meV_per_atom": 72, "magnetic_order": "none"}, "notes_on_the_results": {"notes": ["By Löwdin's projections, Sb's valence shell holds 0.96 s and 1.77 p electrons, of which the p orbital along the axis of Vzz holds 0.58 electrons, and the two across it 0.59 each on average. These counts move charge from anions to cations, so they compare only between sites with like neighbours, and to about 0.03 electron. In our tests an imbalance of under 0.2 electron followed the gradient poorly. In a few test crystals an s electron was worth about −19 mm/s of shift, and a p electron +1."]}, "run_times": {"this_property": ["r²SCAN single point with electric field gradients (18 atoms, 196 k-points): 16 s on 4 vCPUs (AMD EPYC).", "r²SCAN single point (18 atoms, 196 k-points): 23 s on 4 vCPUs (AMD EPYC).", "Together these used 2.6 vCPU-minutes."]}}